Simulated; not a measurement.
{"formula": "GaAs", "space_group": "F-43m", "property": "point defect", "of": {"defect": "Zn on Ga's site"}, "method": {"name": "HSE06 supercell at one k-point, with the atoms relaxed from where r²SCAN left them after a search in PBEsol, and corrected for its size, with r²SCAN's changes of energy in a larger supercell of 128 atoms", "program": "VASP 6.6.1, with our DFT code for the band gap and the permittivities, and pydefect 0.10.1 for the correction", "known_error": "Only two deep acceptors' levels were checked, which were 0.06 and 0.13 eV deeper than measured; those tests had no larger supercell and no relaxation in the hybrid."}, "notes": ["Charges from +1 to −1 were calculated, in a supercell of 54 atoms whose images lie 12.0 Å apart. There, at one mean-value k-point, away from Γ, VASP relaxed six defect structures with PBEsol, and then, with r²SCAN, the best at each charge that the defect held. A relaxation stops, often at its first step in the second functional, once it is predicted to gain under 4 meV more in the first or 8 meV in the second, and that gain is counted. One that runs out of steps may have up to 50 meV left. The size correction (after Kumagai and Oba) uses a static permittivity of 13.6.", "Only the nearest neighbours are listed, so longer bonds may be left out.", "A shallow level's depth isn't the hybrid's own, since the model takes its mass and permittivity from the study in r²SCAN."], "caution": "Some of these results are doubtful; see the notes after them.", "values": {"host_band_gap_eV": 1.35, "stable_charges": [0, -1], "transition_levels": [{"charges": "0/-1", "above_valence_band_eV": 0.03, "below_conduction_band_eV": 1.32, "kind": "shallow acceptor"}]}, "measured": ["Measured on GaAs (zincblende, F-43m): defect level above the valence band 0.029 eV (for Zn, acceptor).", "Measured on GaAs (F-43m): defect level above the valence band 0.029 eV (for Zn, acceptor, Ga site).", "Measured on GaAs (F-43m): defect level above the valence band 0.0307 eV (for Zn, acceptor, Ga site).", "Measured on GaAs (zincblende, F-43m): defect level above the valence band 0.031 eV (for Zn, acceptor, Ga site).", "Measured on GaAs (zincblende, F-43m): defect level above the valence band 0.031 eV (for Zn, acceptor)."], "structure": {"cell": {"a": 5.666}, "sites": [["Ga", "4a", 0, 0, 0], ["As", "4c", 0.25, 0.25, 0.25]], "relaxed_in": "r²SCAN", "starting_structure": "a measured one from the Crystallography Open Database"}, "ground_state": {"method": "r²SCAN", "program": "our DFT code", "energy_above_hull_meV_per_atom": 0, "magnetic_order": "none"}, "notes_on_the_results": {"notes": ["VASP then relaxed the perfect cell and two of the defect's structures in HSE06, on the same lattice. The perfect cell's atoms hardly moved. The valence-band top is the perfect cell's highest level, moved by r²SCAN's step from its k-point to the true top, and the gap of 1.4 eV is HSE06's by our DFT code.", "With r²SCAN, VASP also relaxed the states that are stable or nearly so in a larger supercell, of 128 atoms whose images lie 16.0 Å apart, and corrected them likewise. That changed their energies by 0.00 eV at −1. HSE06 wasn't run in that cell, and its energies at those charges are given the same changes.", "As the Fermi level rises through the gap, the defect's charge goes from 0 to −1. (0/−1) is shallow: no deeper state of its hole was found, and a hydrogen-like model with a calculated band mass of 0.41 free-electron masses binds it by roughly 0.031 eV. No positive state was found to be stable in the gap.", "Counting from the valence-band top, the study from r²SCAN's energies, in the same gap, has (0/−1) shallow, about 0.031 eV from the valence-band top by a hydrogen-like model.", "At a charge of −1, it has 4 As at 2.44 Å, where Ga had 4 As at 2.45 Å.", "In HSE06 some of the charge is in a band at a charge of 0, so that state is left out.", "The defect's own relaxation in HSE06 gained 0.01 eV at −1.", "These further numbers aren't settled. A state at a charge of 0 isn't counted, since some of the charge is in a band. If it is counted, then by HSE06's own states, at 0 and −1, (0/−1) lies 0.20 eV above the valence-band top. The energy of so spread a hole depends on the cell. At its one k-point, the perfect crystal's highest filled level lies 0.14 eV below the valence-band top, and the hole gains up to 0.11 eV by exchange with itself.", "The remaining notes are on the crystal's structure and ground state.", "At its size, the gap in r²SCAN is typically 20 to 40% too narrow, by our tests, and can be under half the real one."]}, "run_times": {"this_property": ["Our DFT code, r²SCAN single point (2 atoms, 6×6×6 k-mesh): 3 s on 4 vCPUs (AMD EPYC).", "Our DFT code, HSE06 single point with band energies (2 atoms, 7×7×7 k-mesh, bands at 1 k-point): 8 s on 16 vCPUs (AMD EPYC).", "Our DFT code, r²SCAN single point with band energies (2 atoms, 7×7×7 k-mesh, bands at 4 k-points): 4 s on 4 vCPUs (AMD EPYC).", "Our DFT code, r²SCAN DFPT Γ-point phonons, permittivity and Born charges with their ground state (2 atoms, 8×8×8 k-mesh, 8×8×8 k-mesh for the density and further k-points of its own for the field's response): 16 s on 4 vCPUs (Intel Xeon).", "pydefect, finite-size charge corrections, 7 runs: 2 to 3 s each on 4 vCPUs, summing to 16 s.", "Its runs, timed or not, include those on the perfect crystal, and the semilocal search for the defect's structures."]}}